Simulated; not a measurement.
{"formula": "Bi3Mn2Sb3O14", "space_group": "R-3m", "property": "surface energy and band edges", "of": {"face": "(1 1 -2 0)", "terminations": ["2 O, with 2 O at 0.17 Å and Bi2Sb2 at 0.38 Å beneath it as cut", "BiMn2SbO6, with 2 O at 1.49 Å beneath it as cut"]}, "method": {"name": "r²SCAN+U (U = 1.7 eV on Mn) on a slab", "program": "dft"}, "notes": ["The cut breaks 7.8 Bi–O (2.36 to 2.51 Å), 5.2 Sb–O (2.00 Å) and 2.6 Mn–O (2.17 Å) bonds per nm², besides 2.6 Mn–O (2.61 Å) contacts, for the two new faces together.", "The slab's two sides differ, so its energy and stress are their means, and any pair of numbers is in the order of the terminations.", "With a U, the d or f electrons at a face may have several states, and no other was sought.", "The slab is bare and stoichiometric. A learned potential (PET-OMat) chose its cut.", "The values leave out spin–orbit coupling.", "The remaining notes are on the crystal's structure and ground state.", "In our tests on oxides of divalent Mn or Ni, the gap in r²SCAN with a U was mostly too narrow, by up to 1.8 eV.", "With spin–orbit coupling a gap in r²SCAN+U is usually too narrow, so it needn't be nearer the real one than the gap without.", "r²SCAN+U can choose the wrong magnetic order, or give one to a crystal that really has none."], "caution": "Some of these results are doubtful; see the notes after them.", "values": {"mean_surface_energy_J_per_m2": null, "ionisation_energy_eV": null, "electron_affinity_eV": null}, "structure": {"cell": {"a": 7.469, "c": 17.813}, "sites": [["Bi", "9d", 0.5, 0, 0.5], ["Mn", "3a", 0, 0, 0], ["Mn", "3b", 0, 0, 0.5], ["Sb", "9e", 0.5, 0, 0], ["O", "6c", 0, 0, 0.1132], ["O", "18h", 0.1329, 0.8671, 0.6841], ["O", "18h", 0.148, 0.852, 0.4422]], "relaxed_in": "r²SCAN+U (U = 1.7 eV on Mn)", "starting_structure": "a calculated one from the Materials Project", "slab": {"atoms": 110, "thickness_A": 18.7, "surface_cell": {"a": 7.34, "b": 10.47, "gamma": 91.4}}}, "ground_state": {"method": "r²SCAN+U", "program": "dft", "energy_above_hull_meV_per_atom": 0, "magnetic_order": "ferrimagnetic"}, "notes_on_the_results": {"notes": ["As cut, the slab has an electric field inside, from a polar cut or from charge that passes between its sides, and it wasn't relaxed. Another termination of this face needn't have one. Such a field tilts a slab's levels, and makes its energy depend on its thickness. So its figures are unreliable, and none is given as a value."], "on_the_method": {"known_error": "None applies, since it gives no value."}}, "run_times": {"this_property": ["The learned potential PET-OMat, first guess at the structure, which DFT may not use (22 atoms): 8 s on 4 vCPUs (AMD EPYC).", "The learned potential PET-OMat, screening and relaxations of candidate slabs, 5 runs: from 3.9 min (at most 200 atoms, 4 faces) to 7.6 min (at most 96 atoms, 8 faces) on 16 vCPUs, summing to 27 min.", "r²SCAN+U single point, 24 runs (spin-polarised): from 23 s (44 atoms, 9 k-points, cell with vacuum) to 22 min (132 atoms, 40 k-points, cell with vacuum) on 16 vCPUs, summing to 93 min.", "r²SCAN+U single point, 4 runs (22 atoms, spin-polarised): from 43 s (36 k-points) to 62 s (42 k-points) on 4 vCPUs (Intel Xeon), summing to 3.3 min.", "r²SCAN+U relaxation in a fixed cell, 7 runs (spin-polarised, cell with vacuum): from 50 s (44 atoms, 9 k-points, 8 steps) to 19 min (132 atoms, 15 k-points, 5 steps) on 16 vCPUs, summing to 48 min.", "r²SCAN+U single point with band energies, 3 runs (spin-polarised, cell with vacuum): from 93 s (66 atoms, 16 k-points, bands at 16 k-points) to 33 min (132 atoms, 40 k-points, bands at 14 k-points) on 16 vCPUs, summing to 38 min.", "r²SCAN+U single point with band energies (22 atoms, 3×3×3 k-mesh, bands at 1 k-point, spin-polarised): 26 s on 4 vCPUs (Intel Xeon).", "HSE06 single point with band energies (22 atoms, 3×3×3 k-mesh, bands at 1 k-point, spin-polarised): 28 s on 16 vCPUs (AMD EPYC).", "HSE06 single point, 3 runs (spin-polarised, cell with vacuum): from 2.9 min (44 atoms, 9 k-points) to 30 min (88 atoms, 6 k-points) on 16 vCPUs, summing to 37 min.", "Together these used 65 vCPU-hours.", "These runs were for 6 cuts of its faces together."]}}